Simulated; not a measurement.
{"formula": "SrCuP", "space_group": "P6_3/mmc", "property": "surface energy and work function", "of": {"face": "(0 0 0 1)", "termination": "half a plane of Sr, with CuP at 2.13 Å beneath it as cut"}, "method": {"name": "r²SCAN on a slab", "program": "dft", "known_error": "In our r²SCAN tests, work functions were 0.2 eV too low on average and up to 0.7 (37 faces of 16 crystals), and five elements' mean surface energies within 21% of measurement; compounds' are untested."}, "notes": ["The surface stress is rough: in our test on one face of a metal, it went from 0.8 to 1.9 N/m with the mesh and the thickness.", "The cut leaves half of one plane on each side, and a face that ends in a whole plane can have very different values.", "The cut breaks 20.6 Sr–Cu (3.18 Å) and 20.6 Sr–P (3.18 Å) bonds per nm², for the two new faces together.", "The slab is bare and stoichiometric. A learned potential (PET-OMat) chose its cut and starting positions, from which r²SCAN relaxed it. A reconstruction may have been missed, and no other thickness was tried."], "caution": "Some of these results are doubtful; see the notes after them.", "structure": {"cell": {"a": 4.103, "c": 8.514}, "sites": [["Sr", "2a", 0, 0, 0], ["Cu", "2c", "1/3", "2/3", 0.25], ["P", "2d", "1/3", "2/3", 0.75]], "relaxed_in": "r²SCAN", "starting_structure": "a calculated one from the Materials Project", "slab": {"atoms": 24, "thickness_A": 17.0, "surface_cell": {"a": 4.1, "b": 7.11, "gamma": 90.0}}}, "values": {"surface_energy_J_per_m2": 1.16, "work_function_eV": 2.15, "tensile_surface_stress_averaged_over_directions_N_per_m": 0.8, "outer_atoms_move_out_from_slab_middle_A": {"Sr": -0.3}}, "ground_state": {"method": "r²SCAN", "program": "dft", "energy_above_hull_meV_per_atom": 0, "magnetic_order": "none"}, "notes_on_the_results": {"notes": ["Those differ slightly, which adds to the error of any difference between the runs, and can by itself fail a check.", "The remaining notes are on the crystal's structure and ground state.", "The ground state's bands, in r²SCAN, touch or overlap only slightly, and that functional can close a real gap."]}, "run_times": {"this_property": ["The learned potential PET-OMat, first guess at the structure, which DFT may not use (6 atoms): 7 s on 4 vCPUs (AMD EPYC).", "The learned potential PET-OMat, screening and relaxations of candidate slabs, 3 runs (at most 112 atoms): from 19 s (1 face) to 3.0 min (13 faces) on 16 vCPUs, summing to 4.4 min.", "r²SCAN relaxation in a fixed cell, 4 runs (cell with vacuum): from 50 s (30 atoms, 36 k-points, 5 steps) to 5.3 min (60 atoms, 20 k-points, 6 steps) on 16 vCPUs (Intel Xeon), summing to 9.2 min.", "r²SCAN single point, 5 runs: from 25 s (12 atoms, 896 k-points) to 2.4 min (30 atoms, 84 k-points, cell with vacuum) on 16 vCPUs, summing to 6.7 min.", "r²SCAN single point, 2 runs (6 atoms, 1,680 k-points): 50 to 65 s each on 4 vCPUs.", "r²SCAN single point with band energies, 2 runs (cell with vacuum): 1.9 min (60 atoms, 42 k-points, bands at 17 k-points) and 2.2 min (30 atoms, 70 k-points, bands at 21 k-points) on 16 vCPUs.", "r²SCAN single point (24 atoms, 112 k-points, cell with vacuum): 86 s on 16 vCPUs (Intel Xeon).", "Together these used 7.0 vCPU-hours.", "These runs were for 4 cuts of its faces together."]}}